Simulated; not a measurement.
{"formula": "Ta2MoO6", "space_group": "P4_2/mnm", "property": "Bader charges", "method": {"name": "r²SCAN+U (U = 2.7 eV on Mo), with Bader's analysis of the density", "program": "our DFT code", "known_error": "In our tests on over 100 crystals, our DFT code's and VASP's mean charges of an element differed by 0.01 e in the median, and by about 0.3 e at most, in perchlorates, where our DFT code's match a calculation with all the electrons."}, "notes": ["A Bader charge is not an oxidation state: in a salt it's usually smaller, and in an alloy it also counts how the atoms share the space.", "Our own script averages the atoms' charges, and gives any maximum of the density on a bond between two like atoms of a non-metal or metalloid to those atoms.", "The values leave out spin–orbit coupling.", "The remaining notes are on the crystal's structure and ground state.", "The gap in r²SCAN+U may be too narrow, but a U on Mo or W can also open a gap in a crystal that is really a metal.", "r²SCAN+U can choose the wrong magnetic order, or give one to a crystal that really has none."], "caution": "The crystal's structure or ground state is in some doubt; see the notes after the results.", "values": {"mean_charges_e": {"Ta": 2.96, "Mo": 1.69, "O": -1.27}, "mean_basin_volumes_Å3": {"Ta": 9.1, "Mo": 13.6, "O": 12.6}}, "structure": {"cell": {"a": 4.923, "c": 8.869}, "sites": [["Ta", "4e", 0, 0, 0.3238], ["Mo", "2a", 0, 0, 0], ["O", "4f", 0.3149, 0.3149, 0], ["O", "8j", 0.2848, 0.2848, 0.3221]], "relaxed_in": "r²SCAN+U (U = 2.7 eV on Mo)", "starting_structure": "a guess, made by putting other elements into another crystal's structure, and relaxing or resizing it with learned potentials"}, "ground_state": {"method": "r²SCAN+U", "program": "our DFT code", "energy_above_hull_meV_per_atom": 80, "magnetic_order": "antiferromagnetic"}, "notes_on_the_results": {"notes": ["The remaining notes are on the crystal's structure and ground state.", "The lowest calculated mixture of competing phases rests on the fitted energy of Mo, with which that metal's compounds are usually off by 0.1 eV for each of its atoms, and seldom by over 0.3. Alloys and other metal-rich compounds of Mo are left out in r²SCAN+U, and one of them might lower the mixture."]}, "run_times": {"this_property": ["Our DFT code, r²SCAN+U single point with Bader charges (18 atoms, 192 k-points, spin-polarised): 20 s on 16 vCPUs (AMD EPYC)."]}}